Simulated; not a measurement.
{"formula": "Ga2S3", "space_group": "Imm2", "property": "vacancy", "of": {"defect": "Ga vacancy", "charge": 0}, "method": {"name": "r²SCAN supercell, relaxed in a fixed cell", "program": "dft", "known_error": "In 25 pure metals the vacancy's energy was 0.3 eV from the measured one on average and up to 1.1 eV off, and five vacancies other than O's in compounds with a gap were 0.2 to 1.1 eV too low; no alloy or metallic compound was checked, and of magnetic compounds only two oxides, whose O vacancies were 0.3 and 0.9 eV too high."}, "notes": ["It is in a supercell of 60 atoms that repeats every 10.7 Å.", "In the compound the chemical potential of Ga is at most its element's, and wherever it is lower, the vacancy costs less by as much.", "This functional tends to spread holes that may really be localised, with a distortion and a deep level, and no starting structure was made to localise a single one.", "Only the neutral defect was calculated, though in a crystal with a gap a charged one may cost less.", "The remaining notes are on the crystal's structure and ground state.", "The gap in r²SCAN is typically 20 to 30% too narrow, by our tests."], "caution": "Some of these results are doubtful; see the notes after them.", "structure": {"cell": {"a": 3.677, "b": 11.139, "c": 5.365}, "sites": [["Ga", "4d", 0, 0.1592, 0], ["S", "2a", 0, 0, 0.2434], ["S", "4d", 0, 0.3337, 0.236]], "relaxed_in": "r²SCAN", "starting_structure": "a calculated one from the Alexandria database"}, "values": {"formation_energy_with_its_atom_put_in_its_element_eV": 3.78, "the_same_with_no_atom_moved_eV": 5.12, "element_as": "α-Ga (space group Cmce)", "change_of_net_moment_muB": null}, "ground_state": {"method": "r²SCAN", "program": "dft", "energy_above_hull_meV_per_atom": 0, "magnetic_order": "none"}, "notes_on_the_results": {"notes": ["In the unrelaxed cell, electrons or holes crowd the bands, for which our own rough estimate has taken 0.61 eV off. Without such corrections, relaxing gains 1.80 eV.", "Relaxing moves the nearest atoms: 4 S by between 0.13 Å inwards and 0.18 Å outwards. That counts only the distance from the site, and the whole move is up to 0.95 Å. The distances that shorten by 0.4 Å or more, to under 3.6 Å, are 1 S–S from 3.68 to 2.10 Å and 3 Ga–S from 4.29 to 3.53 Å. One further S atom moves by 0.7 Å.", "It has no moment in this cell, where both spins share an odd number of electrons equally, though a lone vacancy would have at least one unpaired. A state with 1.0 μB lies 0.02 eV lower in this cell. It was set aside, since it lies higher once each has its estimated correction for band filling. That estimate is rough for such a vacancy, so its moment is unsure. The crystal's gap in r²SCAN is 1.95 eV, and the vacancy leaves 1.0 holes in the valence band or near it. Electrons or holes crowd the band of so small a cell, and an estimate of that, 0.16 eV, has been taken off the energy. Even so, the vacancy's energy can lie 0.5 eV from a lone one's.", "A learned potential (PET-OMat) gave DFT its first guess. It also pushed the atoms around this vacancy to look for other minima, and the lowest that it reached in that way led DFT to the form that counts. Such a search can miss a still lower one. Seven further starting structures for DFT had a new bond between two of the vacancy's anions, or one anion moved into the empty site. Those gave no clearly lower form. Also relaxed: the same site from a starting structure with bonded anions, 0.42 eV higher (its largest move is S's 1.30 Å and its shortest new contact is S–S at 2.10 Å); the same site from its first guess, 0.62 eV higher (its largest move is S's 0.18 Å); the same site from a starting structure with bonded anions, 0.98 eV higher (its largest move is S's 1.13 Å and its shortest new contact is S–S at 2.12 Å); the same site from a starting structure with an anion in the empty site, 1.18 eV higher; the same site from a starting structure with an anion in the empty site, 1.55 eV higher. A hybrid might put the form with bonded anions lowest, since a functional without exact exchange favours holes that are spread out. HSE with 34.5% exact exchange and spin–orbit coupling puts the Te–Te pair of CdTe's Cd vacancy 0.52 eV under the tetrahedral form (Kavanagh et al., arXiv:2103.00984)."]}, "run_times": {"this_property": ["The learned potential PET-OMat, relaxations of a supercell with a vacancy (59 atoms, 1 defect position): 45 s on 16 vCPUs (AMD EPYC).", "r²SCAN relaxation in a fixed cell, 19 runs (4 k-points): from 19 s (60 atoms, 6 steps) to 80 s (59 atoms, 6 steps) on 16 vCPUs, summing to 12 min.", "r²SCAN single point, 19 runs (59 atoms): from 21 s to 52 s (both of those: 4 k-points, spin-polarised) on 16 vCPUs (AMD EPYC), summing to 9.2 min.", "r²SCAN single point, 3 runs: from 4 s (5 atoms, 48 k-points) to 37 s (59 atoms, 4 k-points) on 4 vCPUs, summing to 58 s.", "Together these used 5.9 vCPU-hours.", "Its runs, timed or not, include those on the perfect crystal, but not any shared ones behind its element's energy."]}}